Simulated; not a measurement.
{"formula": "Ca3Al2Ge3O12", "space_group": "Ia-3d", "property": "lattice thermal conductivity", "of": {"temperature_K": 600}, "method": {"name": "the phonons' Boltzmann equation with three-phonon, four-phonon and isotope scattering, and wave-like tunnelling between branches, on forces from r²SCAN", "program": "The DFT code, phono3py 4.13 and FourPhonon 1.3, with our own scripts for the force constants and the isotopes' scattering", "known_error": "In our test of r²SCAN near 300 K on 44 crystals that are bonded in three dimensions, it lay typically 13% above single crystals' measured values and 50% above polycrystals', and one in ten was off by a factor of 2. Our tests used an earlier version of our scripts."}, "notes": ["The crystal is taken as perfectly ordered, and any mixing of its elements on one kind of site, as in a solid solution, would usually lower the conductivity, and greatly if their masses differ widely.", "The conductivity is a mean over directions, for the perfect lattice as it is at 0 K, whether or not that survives to this temperature.", "The force constants were fitted to the forces in 18 randomly displaced supercells, with Born charges found by perturbation theory with r²SCAN.", "The strongest bonds set the cubic forces' share, which says little of a loosely held atom.", "The carriers' medians are weighted by the heat that each mode carries, and that of the free path needn't be the product of the other two. These medians follow whichever modes still carry the heat, so more scattering can raise them.", "Branches are counted from the lowest at each wavevector.", "The phonons' mesh has 125 wavevectors, and a listed mode's share of the heat is that of all its equivalent wavevectors together. The modes nearest Γ also stand for the longer waves that the mesh misses, so their shares, and those of the lowest frequencies, depend on the mesh.", "Tunnelling between branches is in the conductivity, and is left out of the shares of the heat and of the medians.", "Wavevectors q are in the reciprocal axes of the conventional cell.", "The remaining notes are on the crystal's structure and ground state.", "The gap in r²SCAN is typically 20 to 30% too narrow, by our tests."], "structure": {"cell": {"a": 12.116}, "sites": [["Ca", "24c", 0.125, 0, 0.25], ["Al", "16a", 0, 0, 0], ["Ge", "24d", 0.375, 0, 0.25], ["O", "96h", 0.0331, 0.0477, 0.6476]], "relaxed_in": "r²SCAN", "starting_structure": "a calculated one from the Materials Project"}, "values": {"conductivity_W_per_m_K": 5.4, "isotopically_pure_conductivity_W_per_m_K": 5.4, "conductivity_in_100_nm_grains_W_per_m_K": 3.9, "frequency_below_which_heat_is_carried_in_100_nm_grains_cm-1": {"50%": 85, "90%": 220}, "percent_of_heat_by_the_lowest_three_branches_in_100_nm_grains": 66, "lattice_thermal_diffusivity_mm2_per_s": 1.6, "isochoric_heat_capacity_MJ_per_m3_K": 3.39, "heat_carriers": {"median_free_path_nm": 39, "median_speed_km_per_s": 4.4, "median_lifetime_ps": 9.4, "percent_of_heat_capacity_that_carries_half_the_heat": 0.31}, "frequency_below_which_heat_is_carried_cm-1": {"50%": 62, "90%": 159}, "percent_of_heat_by_frequency_cm-1": {"0 to 50": 20, "50 to 75": 37, "75 to 100": 12, "100 to 125": 15, "125 to 150": 6, "150 to 175": 2, "175 to 200": 2, "200 to 225": 2, "225 to 250": 1, "over 250": 5}, "percent_of_heat_by_branch": {"1": 31, "2": 18, "3": 28, "4": 2, "5": 3, "6": 1, "7 to 240": 16}, "modes_that_carry_the_most_heat": [{"branch": 3, "at": "q = (1/5, 1/5, 0)", "equivalent_wavevectors": 12, "frequency_cm-1": 62, "speed_km_per_s": 7.8, "lifetime_ps": 14, "percent_of_heat": 16.8}, {"branch": 1, "at": "q = (1/5, 1/5, 0)", "equivalent_wavevectors": 12, "frequency_cm-1": 36, "speed_km_per_s": 4.5, "lifetime_ps": 35, "percent_of_heat": 14.0}, {"branch": 3, "at": "q = (2/5, 1/5, 1/5)", "equivalent_wavevectors": 24, "frequency_cm-1": 105, "speed_km_per_s": 7.2, "lifetime_ps": 4.2, "percent_of_heat": 6.5}, {"branch": 1, "at": "q = (2/5, 1/5, 1/5)", "equivalent_wavevectors": 24, "frequency_cm-1": 61, "speed_km_per_s": 4.3, "lifetime_ps": 10, "percent_of_heat": 5.8}, {"branch": 2, "at": "q = (1/5, 1/5, 0)", "equivalent_wavevectors": 12, "frequency_cm-1": 36, "speed_km_per_s": 4.6, "lifetime_ps": 13, "percent_of_heat": 5.6}, {"branch": 2, "at": "q = (2/5, 1/5, 1/5)", "equivalent_wavevectors": 24, "frequency_cm-1": 62, "speed_km_per_s": 4.4, "lifetime_ps": 7.6, "percent_of_heat": 4.3}, {"branch": 1, "at": "q = (3/5, 1/5, 0)", "equivalent_wavevectors": 24, "frequency_cm-1": 77, "speed_km_per_s": 4.0, "lifetime_ps": 9.1, "percent_of_heat": 3.9}, {"branch": 1, "at": "q = (2/5, 0, 0)", "equivalent_wavevectors": 6, "frequency_cm-1": 50, "speed_km_per_s": 4.4, "lifetime_ps": 20, "percent_of_heat": 3.1}], "heat_capacity_weighted_anharmonic_linewidth_percent_of_frequency": 2.7, "cubic_forces_at_classical_thermal_displacements_percent_of_harmonic": 20, "four_phonon_percent_of_heat_carrying_phonons_scattering": 5, "tunnelling_percent_of_conductivity": 25}, "ground_state": {"method": "r²SCAN", "program": "dft", "energy_above_hull_meV_per_atom": 0, "magnetic_order": "none"}, "notes_on_the_results": {"notes": ["The isotopes' scattering is by Tamura's formula, with each atom's density of modes from our own sum over 4,166 wavevectors, in place of phono3py's widths. The Boltzmann equation's time includes two further solutions that were made as checks.", "The conductivity may not be converged, since the mesh of phonons has only 125 wavevectors.", "The conductivity would be 4% higher without four-phonon scattering, and unchanged in the relaxation-time approximation.", "Our own correction for the longest sound waves, which phono3py's mesh samples poorly, gives 15% of the conductivity.", "The grains' walls are taken to scatter every phonon. The conductivity in grains includes 1.3 W/(m K) of tunnelling, which was calculated again with the walls' scattering added to the modes' widths.", "Tunnelling isn't calculated again for the mean values without four-phonon scattering and with one isotope of each element, but is held at 1.3 W/(m K).", "By the fitted force constants, the lowest optical mode at Γ is 137 cm⁻¹, with 54% of its kinetic energy on Ge and 29% on O; and the lowest mode of the waves that double the cell, at N, is 85 cm⁻¹, moving the atoms mostly across the wavevector, with 40% of its kinetic energy on Ge, 31% on O and 20% on Ca. A mode can be low because its atoms are heavy, so these shares needn't show which atom is held most loosely.", "A separate calculation of its harmonic spectrum, by frozen waves, found no imaginary mode at its own wavevectors."]}, "run_times": {"this_property": ["Drawing of randomly displaced supercells: 6 s on 4 vCPUs (AMD EPYC).", "r²SCAN single point, 22 runs: from 22 s (320 atoms, 1 k-point) to 2.2 min (400 atoms, 2 k-points) on 16 vCPUs, summing to 22 min.", "r²SCAN DFPT permittivity and Born charges with their ground state (80 atoms, 3×3×3 k-mesh, further k-points of its own for the field's response): 46 s on 16 vCPUs (AMD EPYC).", "phono3py and FourPhonon, phonon Boltzmann transport with three-phonon scattering and randomly sampled four-phonon processes, after a fit of force constants to given forces (80 atoms, 125 three-phonon q-points): 15 min on 32 vCPUs (AMD EPYC).", "Together these used 14 vCPU-hours."]}}